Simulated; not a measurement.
{"formula": "Ag3InF8", "space_group": "P1", "property": "band gap", "method": {"name": "HSE06, without phonons or spin–orbit coupling", "program": "dft", "known_error": "We have no test on such magnets, and in our tests on 44 magnetic insulators of 3d metals HSE06 missed the measured gap by 0.7 eV on average."}, "notes": ["Whether the gap is direct is judged in the zone of the magnetic cell, which is twice as large as the crystal's primitive cell and folds its bands.", "HSE06 with spin–orbit coupling isn't set up here for magnets.", "Spin–orbit coupling, which is left out, may change this gap.", "The remaining notes are on the crystal's structure and ground state.", "r²SCAN can choose the wrong magnetic order, or give one to a crystal that really has none."], "values": {"band_gap_eV": 0.85, "gap_type": "indirect", "least_direct_gap_eV": 0.9, "band_gap_with_spin_orbit_eV": null, "sizes_of_the_largest_moments_within_atomic_spheres_μB": {"Ag": 0.62, "F": 0.18}}, "structure": {"cell": {"a": 5.51, "b": 6.142, "c": 6.743, "alpha": 88.45, "beta": 87.12, "gamma": 63.69}, "sites": [["Ag", "1a", 0, 0, 0], ["Ag", "1a", 0.0008, 0.4886, 0.2507], ["Ag", "1a", 0.4933, 0.9981, 0.4943], ["In", "1a", 0.9852, 0.5216, 0.7461], ["F", "1a", 0.1884, 0.134, 0.7388], ["F", "1a", 0.2015, 0.1057, 0.2588], ["F", "1a", 0.222, 0.5729, 0.9437], ["F", "1a", 0.2361, 0.4817, 0.491], ["F", "1a", 0.7013, 0.551, 0.553], ["F", "1a", 0.7846, 0.9071, 0.7342], ["F", "1a", 0.7941, 0.4547, 0.0036], ["F", "1a", 0.7974, 0.8773, 0.2523]], "relaxed_in": "r²SCAN", "starting_structure": "a calculated one from the Alexandria database"}, "ground_state": {"method": "r²SCAN", "program": "dft", "energy_above_hull_meV_per_atom": 78, "band_gap_eV": 0.17, "magnetic_order": "antiferromagnetic"}, "notes_on_the_results": {"notes": ["The remaining notes are on the crystal's structure and ground state.", "The crystal's relaxation began in space group C222 with 12 atoms in the primitive cell, and didn't keep that symmetry."]}, "run_times": {"this_property": ["HSE06 single point with band energies, 2 runs (24 atoms, 24 k-points, spin-polarised): 2.9 min (bands at 6 k-points) and 3.3 min (bands at 7 k-points) on 16 vCPUs (AMD EPYC).", "PBEsol+U single point, 2 runs (24 atoms, 8 k-points, spin-polarised): 15 to 17 s each on 4 vCPUs (AMD EPYC).", "PBEsol+U search for the lowest filling of the orbitals (24 atoms, 8 k-points, spin-polarised, light settings): 38 s on 4 vCPUs (AMD EPYC).", "HSE06 single point with band energies (24 atoms, 24 k-points, bands at 6 k-points, spin-polarised): 17 min on 16 vCPUs (AMD EPYC).", "Together these used 6.4 vCPU-hours."]}}